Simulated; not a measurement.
{"formula": "Cu2TiS3", "space_group": "Cc", "property": "spin–orbit splittings at the band edges", "method": {"name": "r²SCAN with spin–orbit coupling", "program": "dft", "known_error": "In our tests on 11 semiconductors with no atom heavier than tellurium, r²SCAN's split-off energies were typically 5% under the measured ones (in Carrier and Wei, arXiv:cond-mat/0403409), while its gaps are usually too narrow, and its spin splittings have had only one test against measurement (Sakano et al., arXiv:1205.3005)."}, "notes": ["The bands, and so the gap, were made self-consistent with spin–orbit coupling, with no atom moved.", "Coordinates of k are in the reciprocal axes of the conventional cell.", "The remaining notes are on the crystal's structure and ground state.", "r²SCAN puts Cu's and Ag's filled d levels too high, so such a compound's gap is typically 0.6 to 1.1 eV too narrow, and can close."], "caution": "The crystal's structure or ground state is in some doubt; see the notes after the results.", "values": {"r²SCAN_gap_without_the_coupling_eV": 0.67, "r²SCAN_gap_with_the_coupling_eV": 0.66, "valence_top_at": "near k = (0.32, 0.99, −0.22)", "conduction_bottom_at": "near k = (0, 0, 0.17)", "valence_spin_splitting_meV": 9, "conduction_spin_splitting_meV": 11}, "structure": {"cell": {"a": 6.416, "b": 11.195, "c": 6.571, "beta": 109.07}, "sites": [["Cu", "4a", 0, 0.0863, 0], ["Cu", "4a", 0.0186, 0.248, 0.5033], ["Ti", "4a", 0.0217, 0.4166, 0.0121], ["S", "4a", 0.3848, 0.087, 0.1329], ["S", "4a", 0.3931, 0.4169, 0.1328], ["S", "4a", 0.3946, 0.2457, 0.6365]], "relaxed_in": "r²SCAN", "starting_structure": "a calculated one from the Open Quantum Materials Database"}, "ground_state": {"method": "r²SCAN", "program": "dft", "energy_above_hull_meV_per_atom": 41, "magnetic_order": "none"}, "notes_on_the_results": {"notes": ["Without the coupling, neither edge is a threefold level that lies clear of the other bands, so no split-off energy is given.", "Spins at the valence edge: the band's two branches lie 9.2 meV apart. The edge is a valley away from the k-points at which time reversal makes them meet, so it has no linear coefficient. Of such points the band comes nearest to the edge at the zone-boundary point k = (0.5, 0.5, −0.5), 144 meV lower, near which its branches part by 2αk, with α of 0.24 eV Å roughly along [3 1 2], 0.07 roughly along [1 0 −3], and next to nothing at right angles to both.", "Spins at the conduction edge: the band's two branches lie 11 meV apart. The edge lies 0.169 Å⁻¹ from Γ, where time reversal makes them meet, and 74 meV lower than the band there. That is more than the splitting, so the edge has been moved by something else, and no linear coefficient describes it. Close to Γ the band's branches part by 2αk, with α of 0.06 eV Å along [1 0 2], under 0.05 along [0 1 0], and next to nothing at right angles to both, which doesn't count as the edge's.", "The remaining notes are on the crystal's structure and ground state.", "Another structure of this formula, one built by analogy with a form of Cu₂TiTe₃, in space group C2/m, lies 21 meV per atom below the crystal."]}, "run_times": {"this_property": ["r²SCAN+SOC single point with band energies (12 atoms, 80 k-points, with a search for the band edges over many further k-points): 46 s on 16 vCPUs (AMD EPYC)."]}}